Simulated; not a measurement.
{"title": "Selective deposition: H₂ [hydrogen] on what MoOF₄ [tetrafluorooxomolybdenum] leaves on amorphous MoO₃ with 4.1 OH per nm² (a model of molybdenum's native oxide)", "notation": "A star marks what is bound to the surface. Where an atom is called the face's, it may be the fragment's.", "series": [{"series": "Selective deposition: H₂ [hydrogen] on what MoOF₄ [tetrafluorooxomolybdenum] leaves on each surface", "what_changes": "the surface"}, {"series": "Selective deposition: H₂ [hydrogen] on what each precursor leaves on amorphous MoO₃ with 4.1 OH per nm² (a model of molybdenum's native oxide)", "what_changes": "the precursor"}, {"series": "Selective deposition: each co-reactant on what MoOF₄ [tetrafluorooxomolybdenum] leaves on amorphous MoO₃ with 4.1 OH per nm² (a model of molybdenum's native oxide)", "what_changes": "the co-reactant"}], "method": {"slab": "The slab is a free film of fixed area, which a learned potential quenched from the melt, gave three split water molecules on top, and annealed. r²SCAN+rVV10 then relaxed it, and found no lower form in three anneals of 2 ps from 600 K. Its lower part is held, and its back is bare. It carries the product of the fastest first reaction that was found, O–H* + MoOF₄ → O–MoOF₃* + HF. For this record DFT relaxed all but the 43 held atoms of the slab's 109 (Mo₂₅H₅O₇₆F₃), in a periodic cell of 13.00 by 13.00 Å at 120° (1.46 nm²) that is 27.5 Å high.", "dft": "Plane-wave PAW DFT, with a cutoff of 570 eV (around which the plane waves fade out), the Γ point alone, Gaussian smearing of 0.01 eV and a dipole correction. Each gas is one molecule in a box, at the same cutoff. Structures were converged on r²SCAN+rVV10's own forces, to 0.03 eV/Å unless a doubt says otherwise, by our optimiser, in which a learned potential only chooses the next point. Each energy is then a single point with a search for lower electronic states, magnetic ones included. The values in HSE06-D3(BJ), optB88-vdW, rev-vdW-DF2 and ωB97M-V are such single points on r²SCAN+rVV10's structures, and not those methods' own minima or saddles.", "search_for_poses": "The bound state is the lowest unreacted one that the searches for reactions met, so only places near the reacting sites were tried.", "search_for_reactions": "The sorts of reaction were chosen by rule, from the molecule's groups and the face's sites. Each was searched with the potential PET-MAD (PET-MAD-S 1.6, learned from r²SCAN without spin), with D3(BJ) added, from many docked starts at a few sites of each kind, by climbing from half-made bonds and by driving them. A second search with a learned potential proposed further paths. DFT followed the likeliest paths of the likeliest sorts, going by their tops and by how firmly their products are held. A product is its own path's, where one was joined, and a lower one may lie at another site. No barrier was searched for between the gas, the bound state and a path's own start. A lower path, or another reaction altogether, may exist.", "warnings": "The optimiser's points go through the program's interface for dynamics, which can warn of a trajectory's energy whenever the search jumps to an unrelated structure. A real change of electronic state at a given structure shows against its single point, and is then listed as a doubt.", "states": "All of these are r²SCAN+rVV10's, unless a key names another method. An atom's number is its place in the cell, and a bonded neighbour is any atom within about 1.3 times the sum of the covalent radii, which at a saddle can be a mere contact. Energies count from the surface before the step, with any arriving gas far away. A slab's gap and edges are those of the whole thin slab at its k-points, surface states and underside included, so they aren't the material's own. The dipole is the whole cell's, and is positive where its positive end is on top. Positions are those of the molecule and the atoms that hold it, with the vacuum along +z."}, "known_errors": ["This method's transition states missed our check against measurements: r²SCAN+rVV10 put 18 of 19, mostly of small molecules on silicon and metals, lower against the gas than experiments do, and was off by 0.38 eV on average (76% of their mean size, or 3.7 decades in a rate at 250 °C), and rev-vdW-DF2 by 0.30 eV (59%). A second check judged r²SCAN+rVV10's mean errors by pass marks that we fixed beforehand. Its measurements are mostly of small molecules, and its desorptions mostly of weakly bound ones, near 200 K. The 55 free-energy barriers to desorption from metals were 22% off, mostly too high, which passes, but is no better than guessing one value for all (rev-vdW-DF2 was 30% off, mostly too low, and misses). Without Au and Ag r²SCAN+rVV10's error is 32%, which would miss. The 31 on bare oxides and graphite were 18% off, which passes (rev-vdW-DF2 was 29% off, and misses). The 20 prefactors of desorption were 1.5 decades off, mostly too high, which only just passes, but is no better than guessing one value for all. The 16 free-energy barriers to a first reaction on metals were 26% off, mostly too low, which misses (rev-vdW-DF2 was 26% off, mostly too low, and misses). The 14 free-energy barriers to a layer's decomposition on metals were 51% off, mostly too high, which misses, and is no better than guessing one value for all (rev-vdW-DF2 was 50% off, and misses). The worst was four times too high, in a perfect layer that left its fragments no free site, and 3 more layers gave no value. The 10 chances that a precursor reacts at a collision were 4.2 decades off, too high in 8, which misses, and is no better than guessing one value for all (rev-vdW-DF2 was 4.0 decades off, too high in 8, and misses). About half of those references are our estimates from the dose that saturates a face, whereas the calculation is for its best site. The 12 chances that H₂ or CH₄ reacts at a collision with a metal were 1.6 decades off, too high in 12, which passes (rev-vdW-DF2 was 1.0 decades off, too high in 10, and passes). The 43 full layers' densities were 27% off, which misses. On metals the outcome was right for 42 of 43 molecules that react on heating, and 18 of 27 that leave whole, which misses. Another 5 of its slowest cases hadn't ended. No rate was checked for a precursor of Mo, Ru or Hf, on a native oxide, or for any precursor on a layer.", "In r²SCAN+rVV10, 39 bound states moved by 0.02 eV on average (1% of the binding), and by 0.2 eV at most. The tops of 34 fastest reactions moved by 0.11 eV (11% of the barrier): four were lower by 0.1 to 0.5 eV, and three were higher, the worst by 0.8 and 1.2 eV. Once a slower reaction's top fell by 0.5 eV, which made it the fastest. Both searches share their potentials and their rules for sites, so they can miss the same path.", "Outside the rates, energies are electronic ones, extrapolated to no smearing, with no zero-point, thermal or entropy terms and no spin–orbit coupling. They hold for this slab and coverage, and the slab's size wasn't varied for this case.", "The face is one ideal slab, without steps, defects or impurities other than any that its description names, and it carries one such molecule in each cell.", "These are calculated steps on ideal slabs, and no forecast of whether or where a film grows, even where the methods agree. A rule that we built on such steps called 22 of 50 published cases of selective deposition rightly (44%), where always saying “no selectivity” gets 25."], "doubts": ["This is one patch of 1.5 nm² of one glass, whose sites differ from each other and from other patches'. It has a hollow about 5 Å deep. All of its Mo is Mo(VI), where a real native oxide has lower oxides and the metal beneath it, which can take or give electrons.", "The fragment is taken as given. By r²SCAN+rVV10 at 250 °C and 10 Pa it forms at 10^1.5 s⁻¹ for each site. That first reaction has doubts of its own.", "Some of these results are doubtful; see the notes after them."], "reactions": [{"sort": "transfer of its hydrogen to the fragment's F", "equation": "MoOF₃* + H₂ → MoHOF₂* + HF", "outcome": "DFT joined no sound path from the reactants to the product. Nor did it find a saddle near the proposed top.", "doubts": ["Some of these results are doubtful; see the notes after them."], "values": [{"quantity": "energy of the constrained top, from the reactants apart", "eV": {"r²SCAN+rVV10": 1.33, "HSE06-D3(BJ)": 1.48, "optB88-vdW": 1.38, "rev-vdW-DF2": 1.35, "ωB97M-V": 1.46}, "agreement": "The slab's 5 methods with dispersion agree on the sign, and span 0.15 eV, or 11% of r²SCAN+rVV10's value."}, {"quantity": "reaction energy with the by-product in the gas, from the reactants apart", "eV": {"r²SCAN+rVV10": 1.2, "HSE06-D3(BJ)": 0.76, "optB88-vdW": 1.19, "rev-vdW-DF2": 1.13, "ωB97M-V": 0.92}, "agreement": "The slab's 5 methods with dispersion agree on the sign, and span 0.44 eV, or 37% of r²SCAN+rVV10's value."}], "notes": ["HSE06-D3(BJ)'s values are less sure, since the program warned of the surface before the step, the surface after the step and the constrained top (dispersion reference change)."], "states": [{"state": "the constrained top", "lengths_Å": {"H111–F107": 1.22, "Mo105–H110": 1.9, "H110–H111": 0.96, "Mo105–F107": 2.32}, "bonded_neighbours_Å": {"Mo105": "O106 1.66, O10 1.86, F109 1.83, F108 1.85, F107 2.32, H110 1.90, H111 2.05", "F107": "H111 1.22, Mo105 2.32, Mo25 2.55", "H110": "H111 0.96, Mo105 1.90", "H111": "H110 0.96, F107 1.22, Mo105 2.05"}, "bader_charges_e": {"Mo105": 2.84, "F107": -0.73, "H110": -0.31, "H111": 0.46}, "gap_eV": {"r²SCAN+rVV10": 1.98, "HSE06-D3(BJ)": 3.03}, "dipole_e_Å": 0.5}, {"state": "the surface after the step", "is": "a minimum", "lengths_Å": {"Mo105–H110": 1.7}, "bonded_neighbours_Å": {"Mo105": "O106 1.66, O10 1.94, H110 1.70, F108 1.84, F109 1.85", "H110": "Mo105 1.70"}, "bader_charges_e": {"Mo105": 2.68, "H110": -0.23}, "gap_eV": {"r²SCAN+rVV10": 2.34, "HSE06-D3(BJ)": 3.37}, "band_edges_from_the_vacuum_eV": {"r²SCAN+rVV10": {"highest_filled": -8.23, "lowest_empty": -5.88}, "HSE06-D3(BJ)": {"highest_filled": -9.01, "lowest_empty": -5.64}}, "dipole_e_Å": 0.39}], "positions_Å": {"the constrained top": "O10 -3.70 12.06 17.59; Mo25 -0.28 12.36 14.02; Mo105 -2.30 13.12 18.19; O106 -2.97 13.70 19.59; F107 -1.81 13.08 15.92; F108 -0.89 14.30 18.02; F109 -1.18 11.72 18.56; H110 -3.08 14.39 17.01; H111 -2.56 13.95 16.34", "the surface after the step": "O10 -4.14 12.25 17.53; Mo105 -4.86 13.99 18.03; O106 -4.31 13.96 19.60; F108 -6.14 15.30 18.13; F109 -3.77 14.77 16.77; H110 -6.23 12.99 17.98"}, "notes_on_the_results": {"doubts": ["Its top is no saddle, but a structure on the way that stands in for one, so it's rough."]}}, {"sort": "transfer of its hydrogen to the fragment's O", "equation": "MoOF₃* + H₂ → MoHF₃(OH)*", "outcome": "DFT joined no sound path from the reactants to the product. Nor did it find a saddle near the proposed top.", "doubts": ["Some of these results are doubtful; see the notes after them."], "values": [{"quantity": "energy of the constrained top, from the reactants apart", "eV": {"r²SCAN+rVV10": 2.08, "HSE06-D3(BJ)": 2.2, "optB88-vdW": 2.1, "rev-vdW-DF2": 2.05, "ωB97M-V": 2.31}, "agreement": "The slab's 5 methods with dispersion agree on the sign, and span 0.26 eV, or 13% of r²SCAN+rVV10's value."}, {"quantity": "reaction energy with all the products on the surface, from the reactants apart", "eV": {"r²SCAN+rVV10": 0.94, "HSE06-D3(BJ)": 1.02, "optB88-vdW": 1.05, "rev-vdW-DF2": 1.05, "ωB97M-V": 0.98}, "agreement": "The slab's 5 methods with dispersion agree on the sign, and span 0.11 eV, or 12% of r²SCAN+rVV10's value."}], "notes": ["HSE06-D3(BJ)'s values are less sure, since the program warned of the surface before the step, the surface after the step and the constrained top (dispersion reference change)."], "states": [{"state": "the constrained top", "lengths_Å": {"H111–O106": 1.2, "Mo105–H110": 1.87, "H110–H111": 1.09}, "bonded_neighbours_Å": {"Mo105": "O106 1.77, O10 1.86, F107 1.84, F108 1.86, F109 1.88, H110 1.87, H111 1.89", "O106": "H111 1.20, Mo105 1.77", "H110": "Mo105 1.87", "H111": "O106 1.20, Mo105 1.89"}, "bader_charges_e": {"Mo105": 2.92, "O106": -0.85, "H110": -0.29, "H111": 0.43}, "gap_eV": {"r²SCAN+rVV10": 2.14, "HSE06-D3(BJ)": 3.17}, "dipole_e_Å": 0.4}, {"state": "the surface after the step", "is": "a minimum", "energy_eV": 0.94, "lengths_Å": {"H111–O106": 0.99, "Mo105–H110": 1.67, "H110–H111": 2.98}, "bonded_neighbours_Å": {"Mo105": "H110 1.67, F108 1.83, F109 1.85, F107 1.91, O106 1.84, O10 1.93", "O106": "H111 0.99, Mo105 1.84", "H110": "Mo105 1.67", "H111": "O106 0.99"}, "bader_charges_e": {"Mo105": 2.78, "O106": -0.99, "H110": -0.12, "H111": 0.65, "sum over the atoms from the gas": 0.53}, "gap_eV": {"r²SCAN+rVV10": 2.29, "HSE06-D3(BJ)": 3.38}, "band_edges_from_the_vacuum_eV": {"r²SCAN+rVV10": {"highest_filled": -8.33, "lowest_empty": -6.05}, "HSE06-D3(BJ)": {"highest_filled": -9.12, "lowest_empty": -5.74}}, "dipole_e_Å": 0.31}], "notes_on_the_results": {"doubts": ["Its top is no saddle, but a structure on the way that stands in for one, so it's rough."]}}], "rates": {"about": "Rates are by transition-state theory, from each named method's energies on r²SCAN+rVV10's structures, with a value for each temperature. The spread is the range of the methods' logarithms. rev-vdW-DF2 and optB88-vdW are close kin, so their agreement shows little. Gases are ideal, with their translation, rigid rotation, symmetry number and spin. Calculated vibrations are r²SCAN+rVV10's harmonic ones, of the whole molecule and of the surface's light atoms that it engages. A small imaginary one counts as real, and any under 50 cm⁻¹ is raised to that. Estimated vibrations come from a rule of ours, which turns a gas's rigid motions into soft vibrations and is fitted to calculated ones, so their prefactors are only typical ones. On 919 calculated states, most of them outside that fit, it misses the free energy's thermal part by 12% on average (about 13-fold in a rate at 280 °C), and by far more with bulky ligands, so it's shifted to match a like calculated state where there is one. Where H₂ meets a precursor's fragment, the estimate for a top or an added product is instead the median of the like calculated ones, which misses those by 7% on average. Every site is taken to cover 0.2 nm², to match the calculated one, to ignore its neighbours and to trap each molecule that strikes it while it's empty. Desorption follows from that by detailed balance. “At once” marks a constant over kT/h, about 10¹³ s⁻¹, where this theory fails and no spread is given. A reaction's rate is how fast an unreacted site is converted for good, if that were its only reaction. A product can fall back until its by-product leaves, or until a further step uses it up, which is assumed to take a second. Only the time that a site spends unreacted is counted, so a rate can exceed that step's. The rate includes the wait for a molecule, so it can't exceed the collisions, and methods that all reach that limit may still differ on the barrier. Tunnelling, other conformers and a weakly bound molecule's free gliding are left out, so the spread isn't the whole error. These are single steps on an ideal face, and not rates of growth.", "celsius": [150, 250, 350, 450], "log10_collisions_with_a_site_per_second": [5.3, 5.2, 5.2, 5.1], "reactions": [{"equation": "MoOF₃* + H₂ → MoHOF₂* + HF", "note": "A constrained structure stands in for its transition state, so its rate is rough.", "vibrations": "calculated and estimated", "log10_chance_that_a_colliding_molecule_reacts_before_it_leaves": {"r²SCAN+rVV10": [-19.0, -15.9, -13.7, -12.1], "rev-vdW-DF2": [-19.3, -16.1, -13.9, -12.3], "optB88-vdW": [-19.6, -16.4, -14.1, -12.5], "HSE06-D3(BJ)": [-20.9, -17.4, -15.0, -13.2], "ωB97M-V": [-20.6, -17.2, -14.8, -13.1], "spread": [1.9, 1.3, 1.1]}, "log10_rate_per_site_per_second_if_it_were_the_only_reaction": {"r²SCAN+rVV10": [-13.8, -10.7, -8.5, -7.0], "rev-vdW-DF2": [-14.1, -10.9, -8.7, -7.2], "optB88-vdW": [-14.4, -11.2, -9.0, -7.3], "HSE06-D3(BJ)": [-15.6, -12.1, -9.8, -8.1], "ωB97M-V": [-15.4, -11.9, -9.6, -7.9], "spread": [1.8, 1.4, 1.3, 1.1]}}, {"equation": "MoOF₃* + H₂ → MoHF₃(OH)*", "note": "A constrained structure stands in for its transition state, so its rate is rough. By r²SCAN+rVV10 at 150 °C its product mostly falls back, so its rate rests on the assumed further step, and would be higher if that is quicker.", "vibrations": "estimated", "log10_rate_per_site_per_second_if_it_were_the_only_reaction": {"r²SCAN+rVV10": [-23.6, -21.0, -19.3, -18.1], "rev-vdW-DF2": [-24.8, -22.0, -20.2, -18.9], "optB88-vdW": [-24.8, -22.1, -20.2, -18.9], "HSE06-D3(BJ)": [-24.6, -21.8, -20.0, -18.7], "ωB97M-V": [-25.4, -21.4, -19.7, -18.4], "spread": [1.8, 1.1, 0.9, 0.8]}}]}, "notes_on_the_results": {"doubts": ["No bound state of the whole molecule was found.", "D3's coefficients for Mo switch near these structures, by a step of about 0.17 eV for each such atom, so HSE06-D3(BJ)'s values are less sure."]}, "run_times": ["r²SCAN+rVV10 relaxation, with the learned potential PET-MAD choosing the steps, 12 runs (109 to 111 atoms): 287 to 1,883 s each on 16 vCPUs (AMD EPYC, Intel Xeon).", "r²SCAN+rVV10 single point, with a search for lower electronic states, 13 runs (109 to 111 atoms): 223 to 1,751 s each on 16 vCPUs (AMD EPYC, Intel Xeon).", "r²SCAN+rVV10 relaxation of a molecule in the DFT code, with the learned potential PET-MAD choosing the steps, 2 runs (2 atoms): 11 to 20 s each on 8 vCPUs (AMD EPYC).", "r²SCAN+rVV10 single point of a molecule in the DFT code, with a search for lower electronic states, 2 runs (2 atoms): 13 to 14 s each on 8 vCPUs (AMD EPYC).", "search for the step's paths with the learned potential PET-MAD and D3(BJ), 2 runs (111 atoms): 2,147 to 2,347 s each on 16 vCPUs (Intel Xeon).", "first guesses at the step's saddles with the learned potential PET-MAD and D3(BJ), 2 runs (111 atoms): 316 to 387 s each on 16 vCPUs (Intel Xeon).", "searches for saddles and their ends with a learned potential, and not DFT, 6 runs (111 atoms): 30 to 272 s each on one shared H100.", "turning groups about their bonds, with no energies, 2 runs: 1 to 2 s each on 4 vCPUs (AMD EPYC).", "checks of the proposed structures with the learned potential PET-MAD and D3(BJ), 2 runs (111 atoms): 143 to 165 s each on 8 vCPUs (Intel Xeon).", "r²SCAN+rVV10 search for saddles and their ends in the DFT code, with the learned potential PET-MAD choosing the steps, 2 runs (111 atoms): 5,567 to 20,335 s each on 32 vCPUs (AMD EPYC, Intel Xeon).", "search for the lowest product with the learned potential PET-MAD and D3(BJ), 2 runs (111 atoms): 473 to 932 s each on 16 vCPUs (AMD EPYC).", "r²SCAN+rVV10 search near a path's top in the DFT code, with the learned potential PET-MAD choosing the steps, 2 runs (111 atoms): 351 to 599 s each on 16 vCPUs (AMD EPYC, Intel Xeon).", "rev-vdW-DF2 single point, with a search for lower electronic states, 5 runs (109 to 111 atoms): 51 to 220 s each on 16 vCPUs (AMD EPYC, Intel Xeon).", "optB88-vdW single point, with a search for lower electronic states, 5 runs (109 to 111 atoms): 68 to 152 s each on 16 vCPUs (AMD EPYC, Intel Xeon).", "HSE06-D3(BJ) single point, with a search for lower electronic states, 5 runs (109 to 111 atoms): 606 to 1,467 s each on 16 vCPUs (AMD EPYC, Intel Xeon).", "ωB97M-V single point, with a search for lower electronic states, 5 runs (109 to 111 atoms): 1,815 to 5,900 s each on 16 vCPUs (AMD EPYC, Intel Xeon).", "anneals by molecular dynamics, and relaxations with a learned potential, and not DFT, 2 runs (109 to 111 atoms): 41 to 64 s each on one shared H100.", "rev-vdW-DF2 single point of a molecule in the DFT code, with a search for lower electronic states, 2 runs (2 atoms): 11 to 62 s each on 8 vCPUs (AMD EPYC, Intel Xeon).", "optB88-vdW single point of a molecule in the DFT code, with a search for lower electronic states, 2 runs (2 atoms): 9 to 59 s each on 8 vCPUs (AMD EPYC, Intel Xeon).", "HSE06-D3(BJ) single point of a molecule in the DFT code, with a search for lower electronic states, 2 runs (2 atoms): 13 to 71 s each on 8 vCPUs (AMD EPYC, Intel Xeon).", "ωB97M-V single point of a molecule in the DFT code, with a search for lower electronic states, 2 runs (2 atoms): 33 to 67 s each on 8 vCPUs (AMD EPYC, Intel Xeon).", "r²SCAN+rVV10 force constants by finite differences in the DFT code, 2 runs (109 atoms): 178 to 187 s each on 16 vCPUs (Intel Xeon).", "r²SCAN+rVV10 force constants by finite differences in the DFT code, 2 runs (2 atoms): 23 to 182 s each on 8 vCPUs (AMD EPYC, Intel Xeon)."]}